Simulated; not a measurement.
{"formula": "FeP2O6", "space_group": "C2/c", "property": "lattice thermal conductivity", "of": {"temperature_K": 300}, "method": {"name": "harmonic phonons by finite displacements in r²SCAN+U", "program": "Our DFT code for the forces and phonopy 4.13 for the interpolation, with our own scripts for the force constants and sums", "known_error": "In our tests of r²SCAN, 11 of 136 crystals with a measured structure had an imaginary mode, and in 7 crystals whose lowest mode was at 20i to 73i cm⁻¹, VASP's lay within 9 cm⁻¹ of it."}, "notes": ["Wavevectors q are in the reciprocal axes of the conventional cell.", "The remaining notes are on the crystal's structure and ground state.", "In our tests on oxides, the gap in r²SCAN with a U missed measured ones by 0.5 eV on average, and was about as often too wide as too narrow.", "r²SCAN+U can choose the wrong magnetic order, or give one to a crystal that really has none."], "values": {"conductivity_W_per_m_K": null}, "structure": {"cell": {"a": 11.972, "b": 8.397, "c": 9.97, "beta": 118.84}, "sites": [["Fe", "4c", 0.25, 0.25, 0], ["Fe", "4e", 0, 0.5501, 0.25], ["P", "8f", 0.0108, 0.2352, 0.4779], ["P", "8f", 0.1942, 0.0056, 0.6974], ["O", "8f", 0.0371, 0.3744, 0.4083], ["O", "8f", 0.0452, 0.2591, 0.9166], ["O", "8f", 0.0777, 0.113, 0.1548], ["O", "8f", 0.1401, 0.1362, 0.5644], ["O", "8f", 0.2029, 0.4197, 0.8187], ["O", "8f", 0.2273, 0.077, 0.8471]], "relaxed_in": "r²SCAN+U (U = 2.5 eV on Fe)", "starting_structure": "a measured one from the Crystallography Open Database"}, "ground_state": {"method": "r²SCAN+U", "program": "our DFT code", "energy_above_hull_meV_per_atom": 0, "magnetic_order": "antiferromagnetic"}, "notes_on_the_results": {"notes": ["No conductivity was calculated, since the Boltzmann equation needs every phonon to be real.", "There are imaginary modes at 1 of the 6 wavevectors that were calculated. The lowest calculated mode is 17i cm⁻¹ at q = (1/2, 1/2, 0). It has 61% of its kinetic energy on O and 33% on P. O moves furthest. So the crystal would probably distort at 0 K, unless zero-point motion prevents it. Heat can make such a structure stable, which harmonic phonons can't show. The interpolation between the waves goes down to 31i cm⁻¹, which may be its own error."]}, "run_times": {"this_property": ["Our DFT code, r²SCAN+U single point, 253 runs (spin-polarised): from 1.8 min (72 atoms, 32 k-points) to 15 min (144 atoms, 16 k-points) on 16 vCPUs (AMD EPYC), summing to 36 h.", "Our DFT code, PBEsol+U single point, 3 runs (72 atoms, spin-polarised): from 30 s (18 k-points) to 48 s (60 k-points) on 16 vCPUs (AMD EPYC), summing to 1.8 min.", "Our DFT code, PBEsol+U search for the lowest filling of the orbitals (72 atoms, 4 k-points, spin-polarised, light settings): 95 s on 16 vCPUs (AMD EPYC).", "Our DFT code, PBEsol+U relaxation (72 atoms, 18 k-points, spin-polarised, 8 steps): 62 s on 16 vCPUs (AMD EPYC).", "Our DFT code, PBEsol+U single point with band energies, 3 runs (72 atoms, 60 k-points, spin-polarised): from 52 s (bands at 11 k-points) to 2.1 min (bands at 60 k-points) on 16 vCPUs (AMD EPYC), summing to 4.8 min.", "Our DFT code, PBEsol+U DFPT permittivity and Born charges with their ground state (72 atoms, 18 k-points, spin-polarised): 52 min on 16 vCPUs (AMD EPYC).", "phonopy, phonon spectrum and thermal properties from given force constants (36 atoms): 66 s on 4 vCPUs (Intel Xeon).", "phonopy, phonon density of states from given force constants (36 atoms): 23 s on 4 vCPUs (Intel Xeon).", "Together these used 588 vCPU-hours."]}}